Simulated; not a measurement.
{"formula": "Sc5Cu2", "space_group": "C2/c", "property": "plasma frequency and Fermi velocity", "method": {"name": "r²SCAN", "program": "The DFT code and BoltzTraP2 26.3.1", "known_error": "In our tests on 28 metals, its plasma frequencies missed the measured ones by 13% in the median and were mostly too high, most of all in the magnets Fe and FeSn, at 1.7 and 2.6 times the measured."}, "notes": ["BoltzTraP2 interpolated the bands from 1504 irreducible k-points. The sums over the Fermi surface are at 300 K, without spin–orbit coupling. The plasma frequency is Drude's, unscreened. All electrons are taken to have one mean free path λ, which isn't calculated. Correlations that make electrons heavier are left out."], "values": {"plasma_frequency_eV": 1.44, "rms_fermi_velocity_1e5_m_per_s": 1.49, "resistivity_times_mean_free_path_1e-16_ohm_m2": 38.2, "lowest_plasma_frequency_eV": 1.0, "highest_plasma_frequency_eV": 1.9, "resistivity_times_mean_free_path_along_best_axis_1e-16_ohm_m2": 22.8, "resistivity_times_mean_free_path_along_worst_axis_1e-16_ohm_m2": 71.7}, "structure": {"cell": {"a": 15.011, "b": 6.188, "c": 6.237, "beta": 94.01}, "sites": [["Sc", "4e", 0, 0.0371, 0.25], ["Sc", "8f", 0.094, 0.3723, 0.9581], ["Sc", "8f", 0.2226, 0.0447, 0.2883], ["Cu", "8f", 0.1106, 0.2243, 0.5384]], "relaxed_in": "r²SCAN", "starting_structure": "a calculated one from the Alexandria database"}, "ground_state": {"method": "r²SCAN", "program": "dft", "energy_above_hull_meV_per_atom": 42, "magnetic_order": "none"}, "notes_on_the_results": {"notes": ["The plasma frequency is 1.90 eV at 4° from c, 1.26 along b and 1.00 at 4° from the normal to the bc plane, with a root mean square of 1.44. On their own k-mesh, these sums have 0.74 states per eV and atom at the Fermi level.", "The resistivity times λ is 22.8 × 10⁻¹⁶ Ω m² at 3° from c, 48.4 along b and 71.7 at 3° from the normal to the bc plane, with a harmonic mean of 38.2."]}, "run_times": {"this_property": ["r²SCAN single point with band energies, 8 runs (14 atoms, 192 k-points): from 16 s (bands at 69 k-points) to 52 s (bands at 752 k-points) on 16 vCPUs (AMD EPYC), summing to 5.4 min.", "BoltzTraP2, band interpolation and Boltzmann transport, 4 runs (14 atoms, 10 bands): from 2 s (69 irreducible k-points) to 10 s (1,504 irreducible k-points) on 4 vCPUs (AMD EPYC), summing to 19 s.", "Together these used 87 vCPU-minutes."]}}